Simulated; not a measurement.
{"material": "amorphous SiO₂/largely crystalline HfO₂ with an oxide layer of 75% In and 25% Ho", "family": "dipole layers between amorphous silica and largely crystalline hafnia", "design": {"dopant": "Ho", "codopant": "In", "share": 75}, "added_cations_1e14_per_cm2": {"Ho": 1.81, "In": 5.44}, "method": "Learned potentials made this structure. NEP89 quenched the two films, and PET-MAD relaxed them, and then, with every mass set to 25 u, melted the middle of the stack at 5000 K, held it at 3200 K for 4.5 ps, cooled it to 1400 K in 9 ps and then to 100 K, and relaxed it. r²SCAN in our DFT code at 500 eV (PAW, Γ point, dipole correction) then relaxed it for up to 12 steps, towards 0.12 eV/Å. Atoms tagged 0 stayed where the potentials put them, and those tagged 2 moved as one body. The undoped stacks' and crystalline oxides' values were calculated beforehand in our DFT code, with the same PAW files. A threshold shift is the vacuum step of a blank, which is the same stack with a layer of HfO₂, less this stack's. The learned potential is poor for open 4f shells, so it melted Y in place of Ho, and only the DFT relaxation tells the two apart. There Ho is trivalent, with its 4f electrons held in the core, so their levels are left out of the gap.", "check_against_measurements": "This method missed its check: for six elements, differences between mean shifts were 0.32 V off, where 0.25 was allowed and predicting no change gives 0.44. That supports a large change's direction, and not its size. The other quantities are unchecked. No measured shift was compared for Ho. No measured shift was compared for In.", "limits": "There is no silicon channel, gate metal or fixed charge, and the layer was put at the interface by hand. The potentials have no explicit long-range electrostatics. PET-MAD's energies favour large dipoles more than r²SCAN's do, so it probably exaggerates differences between layers. The slab's free faces can set its gap. The melt's height is fixed by an assumed volume for each oxide, which the added thickness mostly repeats.", "note": "This is one small glass. Its step scatters from glass to glass by 0.6 to 1.2 V, depending on the layer, so only the mean of many is a prediction. A state's shares are as our DFT code divides it among the atoms, and another division would give other shares.", "caution": "Some of these results are doubtful; see the notes after them.", "zero_of_the_shifts": "The blank only adds HfO₂ to HfO₂, which should shift nothing, yet its vacuum step lies 0.26 ± 0.05 V from that of the stack with no layer, for an unknown cause. So the zero of these shifts is unsure by about that much, and those from the blank were mostly more negative than the measured ones. This layer's mean shift is negative from the blank and positive from the stack with no layer, so the calculation doesn't show which way it moves a threshold.", "threshold_shift_of_all_cells_V": {"mean": -0.193, "standard_error": 0.067, "cells": 126, "mean_from_the_stack_with_no_layer": 0.059}, "r2SCAN": {"vacuum_step_hafnia_less_silica_eV": -1.727, "slab_gap_eV": 2.863, "highest_filled_state_shares": {"O": 0.95, "Si": 0.01, "Hf": 0.02, "In": 0.01, "Ho": 0.0}, "lowest_empty_state_shares": {"O": 0.54, "Si": 0.01, "Hf": 0.05, "In": 0.38, "Ho": 0.01}, "threshold_shift_V": 0.135, "largest_force_left_eV_per_angstrom": 1.099, "dopants": {"Ho": {"effective_coordination_number": 5.07, "oxygen_bond_angstrom": 2.248, "share_of_its_oxygens_on_Si": 0.36, "share_of_its_oxygens_on_Hf": 0.55}, "In": {"effective_coordination_number": 4.67, "oxygen_bond_angstrom": 2.131, "share_of_its_oxygens_on_Si": 0.19, "share_of_its_oxygens_on_Hf": 0.67}}, "Si_O_Si_bridges": 44, "oxygens_on_one_Si": 8, "O_O_bonds": 0}, "structure_from_the_learned_potentials": {"cell_angstrom": [10.5, 10.5, 29.0], "elements": "O O O Si O Si O Si O O O Si Si O Si O Si O O Si O O O Si Si O O O Si Si O Si O Si O Si O Si O Si O O Si O Si O O O O Si O O O O O O O O O O Si O Si O Si O O O O O Si O O O O O Hf O Hf Hf Hf Hf O O O O Hf O O Hf O O Hf O O Hf O O Hf O O O Hf O O O O Hf O Hf Hf O O O Hf O Hf O Hf O Hf O O Hf O O O O O O O O O O Hf Hf O Hf O Hf O O Hf O O O O O O In In In In In O Ho O O O O O Ho In O", "tags": "00010110010111000001011011011100011010101001101101001010110000110101000111112111221121212222221222112111212122122211121211122221211211212212211211111111111111111111", "positions_angstrom": [[5.747, 2.725, 7.741], [1.735, 3.892, 5.772], [0.318, 4.396, 7.919], [6.585, 2.689, 9.172], [6.294, 5.914, 7.601], [5.079, 3.557, 11.837], [1.792, 4.181, 10.23], [0.259, 4.372, 6.291], [9.318, 0.576, 5.51], [7.69, 5.049, 12.089], [5.131, 6.697, 5.505], [9.725, 9.343, 11.355], [0.615, 4.982, 9.446], [1.074, 2.414, 11.99], [8.843, 1.992, 6.171], [10.344, 5.91, 5.888], [7.461, 5.685, 8.703], [9.013, 8.357, 6.15], [1.593, 8.544, 7.874], [6.911, 10.249, 10.424], [6.5, 4.325, 5.55], [5.793, 9.218, 9.743], [10.072, 0.205, 12.264], [5.953, 2.95, 6.152], [1.55, 8.083, 9.442], [6.334, 7.359, 12.441], [3.918, 0.04, 8.737], [9.813, 4.846, 10.447], [9.146, 4.384, 11.876], [4.32, 8.986, 9.084], [9.634, 3.344, 5.681], [9.035, 6.769, 6.352], [1.346, 0.962, 8.543], [2.116, 3.66, 11.756], [3.581, 2.986, 11.77], [6.416, 5.857, 5.971], [0.478, 8.855, 10.432], [2.049, 9.017, 6.392], [7.071, 1.12, 9.466], [10.226, 0.905, 8.574], [7.014, 6.455, 10.041], [4.352, 7.884, 7.844], [3.193, 3.701, 6.5], [1.1, 6.531, 9.39], [6.526, 6.066, 11.549], [0.735, 9.336, 5.534], [3.07, 8.389, 9.996], [0.441, 0.282, 17.91], [9.304, 1.963, 7.74], [5.474, 2.766, 14.839], [8.743, 6.346, 7.925], [9.842, 10.011, 7.847], [9.978, 4.812, 13.177], [4.4, 3.028, 5.587], [8.398, 9.474, 10.432], [3.531, 5.275, 6.981], [5.771, 2.934, 10.532], [0.213, 6.717, 15.099], [7.236, 1.981, 5.836], [2.794, 10.474, 6.499], [9.833, 9.723, 6.247], [7.792, 6.409, 5.397], [10.187, 1.702, 11.607], [5.163, 5.174, 11.654], [3.943, 6.858, 6.607], [9.922, 1.291, 10.076], [7.516, 4.09, 9.02], [9.445, 8.375, 12.683], [2.828, 7.73, 5.794], [3.059, 2.506, 7.622], [2.815, 0.906, 7.852], [6.563, 1.654, 15.408], [0.643, 2.823, 17.882], [3.793, 8.426, 17.726], [0.441, 4.906, 19.235], [8.185, 0.842, 17.529], [0.446, 5.698, 23.173], [2.15, 4.809, 12.871], [9.277, 9.646, 18.301], [0.522, 1.579, 19.494], [2.197, 8.362, 22.068], [7.444, 5.699, 23.173], [9.282, 2.882, 19.876], [0.348, 8.321, 17.865], [7.446, 6.951, 21.589], [5.626, 7.964, 19.948], [9.195, 8.362, 22.071], [3.715, 6.735, 15.191], [7.443, 4.227, 21.785], [5.692, 3.111, 22.075], [0.444, 9.477, 21.785], [9.193, 4.551, 23.6], [7.446, 0.446, 23.179], [7.443, 1.7, 21.597], [5.567, 8.973, 15.229], [0.445, 0.445, 23.179], [5.699, 9.799, 23.6], [2.195, 4.549, 23.602], [2.206, 4.325, 18.327], [2.388, 0.381, 19.562], [7.448, 9.48, 21.782], [4.032, 5.04, 19.064], [7.33, 7.239, 19.13], [7.488, 8.742, 17.855], [5.69, 1.743, 23.551], [9.17, 0.395, 19.831], [2.193, 6.991, 23.54], [0.393, 6.884, 19.356], [5.695, 6.994, 23.542], [3.944, 5.698, 23.171], [10.384, 8.612, 14.481], [3.941, 4.225, 21.782], [9.193, 9.797, 23.603], [9.196, 1.741, 23.551], [2.304, 2.047, 16.075], [9.176, 8.168, 19.875], [2.072, 9.48, 18.177], [2.192, 1.739, 23.553], [9.353, 4.081, 18.151], [5.692, 4.553, 23.597], [4.036, 1.622, 19.507], [5.661, 2.858, 19.986], [3.692, 2.681, 17.825], [2.193, 3.108, 22.078], [0.444, 6.95, 21.587], [3.945, 6.951, 21.587], [2.197, 9.796, 23.598], [8.864, 6.006, 18.467], [9.197, 6.992, 23.545], [5.715, 0.618, 18.831], [2.165, 8.153, 19.927], [0.444, 1.698, 21.596], [2.222, 2.908, 19.976], [2.932, 0.113, 16.663], [9.193, 3.11, 22.076], [3.901, 7.049, 19.24], [3.942, 1.699, 21.595], [5.698, 8.362, 22.068], [2.108, 6.362, 18.259], [3.947, 0.446, 23.178], [3.949, 9.478, 21.784], [2.164, 4.18, 16.257], [7.465, 1.707, 19.437], [0.445, 4.225, 21.785], [7.604, 6.854, 14.986], [5.748, 3.16, 13.282], [8.988, 2.744, 11.95], [8.983, 9.866, 15.26], [0.624, 1.664, 15.196], [3.496, 8.817, 15.464], [5.531, 4.114, 17.944], [5.721, 6.419, 15.645], [2.017, 5.58, 14.712], [9.154, 1.567, 15.728], [5.62, 4.17, 15.781], [7.093, 8.948, 13.501], [6.62, 10.411, 11.999], [1.724, 9.064, 14.485], [3.949, 2.194, 14.973], [6.005, 6.262, 17.826], [9.127, 3.77, 16.137], [6.25, 10.373, 16.817], [9.012, 5.401, 14.83], [7.429, 3.362, 18.249]]}, "structure_after_r2SCAN": {"cell_angstrom": [10.5, 10.5, 29.0], "elements": "O O O Si O Si O Si O O O Si Si O Si O Si O O Si O O O Si Si O O O Si Si O Si O Si O Si O Si O Si O O Si O Si O O O O Si O O O O O O O O O O Si O Si O Si O O O O O Si O O O O O Hf O Hf Hf Hf Hf O O O O Hf O O Hf O O Hf O O Hf O O Hf O O O Hf O O O O Hf O Hf Hf O O O Hf O Hf O Hf O Hf O O Hf O O O O O O O O O O Hf Hf O Hf O Hf O O Hf O O O O O O In In In In In O Ho O O O O O Ho In O", "tags": "00010110010111000001011011011100011010101001101101001010110000110101000111112111221121212222221222112111212122122211121211122221211211212212211211111111111111111111", "positions_angstrom": [[5.747, 2.725, 7.741], [1.735, 3.892, 5.772], [0.318, 4.396, 7.919], [6.662, 2.634, 9.096], [6.294, 5.914, 7.601], [5.017, 3.546, 11.514], [1.695, 4.088, 10.032], [0.259, 4.372, 6.291], [9.318, 0.576, 5.51], [7.739, 5.165, 12.15], [5.131, 6.697, 5.505], [9.634, 9.323, 11.355], [0.584, 5.022, 9.381], [1.107, 2.342, 11.876], [8.843, 1.992, 6.171], [10.344, 5.91, 5.888], [7.461, 5.685, 8.703], [9.013, 8.357, 6.15], [1.593, 8.544, 7.874], [6.904, 10.242, 10.299], [6.5, 4.325, 5.55], [5.784, 9.182, 9.688], [10.011, 0.193, 12.238], [5.953, 2.95, 6.152], [1.524, 8.106, 9.452], [6.089, 7.272, 12.428], [3.918, 0.04, 8.737], [9.754, 4.93, 10.349], [9.182, 4.429, 11.769], [4.298, 8.982, 9.066], [9.634, 3.344, 5.681], [9.035, 6.769, 6.352], [1.346, 0.962, 8.543], [2.134, 3.554, 11.488], [3.58, 2.882, 11.266], [6.416, 5.857, 5.971], [0.44, 8.825, 10.484], [2.049, 9.017, 6.392], [7.131, 1.052, 9.29], [10.226, 0.905, 8.574], [7.11, 6.496, 10.041], [4.352, 7.884, 7.844], [3.193, 3.701, 6.5], [1.107, 6.547, 9.399], [6.481, 6.077, 11.465], [0.735, 9.336, 5.534], [3.045, 8.417, 10.002], [-0.378, 0.594, 17.166], [9.304, 1.963, 7.74], [4.848, 3.069, 14.454], [8.743, 6.346, 7.925], [9.842, 10.011, 7.847], [10.036, 4.924, 13.043], [4.4, 3.028, 5.587], [8.374, 9.459, 10.348], [3.531, 5.275, 6.981], [5.934, 2.782, 10.49], [-0.192, 6.815, 14.846], [7.236, 1.981, 5.836], [2.794, 10.474, 6.499], [9.833, 9.723, 6.247], [7.792, 6.409, 5.397], [10.173, 1.688, 11.593], [5.213, 5.125, 11.227], [3.943, 6.858, 6.607], [9.889, 1.29, 10.066], [7.516, 4.09, 9.02], [9.203, 8.432, 12.694], [2.828, 7.73, 5.794], [3.059, 2.506, 7.622], [2.815, 0.906, 7.852], [5.552, 1.822, 15.178], [-0.218, 3.141, 17.301], [3.114, 8.769, 17.13], [-0.326, 5.265, 18.638], [7.331, 1.168, 16.952], [-0.379, 6.046, 22.5], [2.274, 4.728, 12.528], [8.405, 9.955, 17.601], [-0.281, 1.862, 18.853], [1.372, 8.71, 21.395], [6.62, 6.047, 22.5], [8.489, 3.226, 19.272], [-0.559, 8.592, 17.073], [6.622, 7.299, 20.916], [4.802, 8.304, 19.315], [8.37, 8.71, 21.398], [3.228, 6.797, 14.567], [6.619, 4.575, 21.112], [4.868, 3.459, 21.402], [-0.38, 9.825, 21.112], [8.369, 4.899, 22.927], [6.622, 0.794, 22.506], [6.618, 2.048, 20.924], [5.036, 9.08, 14.76], [-0.379, 0.793, 22.506], [4.875, 10.147, 22.927], [1.371, 4.896, 22.93], [1.424, 4.682, 17.732], [1.521, 0.702, 18.847], [6.623, 9.828, 21.109], [3.209, 5.45, 18.497], [6.525, 7.561, 18.538], [6.607, 9.081, 17.303], [4.866, 2.091, 22.878], [8.412, 0.73, 19.162], [1.369, 7.339, 22.868], [-0.432, 7.238, 18.671], [4.87, 7.342, 22.87], [3.119, 6.046, 22.498], [9.849, 8.692, 14.688], [3.117, 4.573, 21.11], [8.368, 10.145, 22.93], [8.372, 2.089, 22.878], [1.834, 2.384, 15.498], [8.389, 8.538, 19.216], [1.334, 9.848, 17.338], [1.368, 2.086, 22.881], [8.558, 4.435, 17.591], [4.868, 4.901, 22.924], [3.214, 1.885, 18.828], [4.814, 3.224, 19.32], [2.972, 3.119, 17.251], [1.368, 3.456, 21.405], [-0.38, 7.298, 20.915], [3.121, 7.299, 20.914], [1.373, 10.144, 22.925], [8.118, 6.373, 17.887], [8.373, 7.34, 22.872], [4.947, 0.885, 18.42], [1.315, 8.56, 19.197], [-0.38, 2.046, 20.923], [1.411, 3.231, 19.325], [2.667, 0.661, 16.381], [8.368, 3.458, 21.404], [3.052, 7.427, 18.672], [3.118, 2.047, 20.923], [4.873, 8.71, 21.396], [1.303, 6.726, 17.586], [3.123, 0.794, 22.505], [3.125, 9.826, 21.111], [1.443, 4.422, 15.719], [6.679, 2.035, 18.794], [-0.38, 4.573, 21.113], [7.368, 7.19, 14.859], [5.536, 3.338, 13.015], [9.018, 2.811, 11.897], [8.396, 10.039, 15.096], [0.156, 1.895, 14.637], [3.012, 8.75, 14.981], [4.76, 4.494, 17.454], [5.318, 6.625, 14.994], [1.45, 5.652, 14.084], [8.844, 1.819, 15.525], [4.99, 4.495, 15.303], [6.838, 9.051, 13.392], [6.571, 10.483, 11.852], [1.134, 9.45, 15.093], [3.265, 2.688, 14.253], [5.306, 6.568, 17.225], [8.44, 3.973, 15.603], [5.214, 10.633, 16.404], [8.568, 5.614, 14.363], [6.664, 3.721, 17.68]]}, "notes_on_the_results": {"known_limit": "Where our DFT code holds a lanthanide's 4f shell in the core, it uses pslibrary's PAW files with an added f projector. That projector was set by agreement with VASP, so a repeat in VASP isn't wholly independent. "}, "run_times": ["melt and quench of 2 cells with the learned potential PET-MAD, 64 runs (164 atoms): 1,989 to 6,169 s each on 4 vCPUs (AMD EPYC, Intel Xeon).", "r²SCAN relaxation in our DFT code, 128 runs (164 atoms): 141 to 1,187 s each on 16 vCPUs (AMD EPYC, Intel Xeon).", "HSE06 single point in our DFT code, 4 runs (164 atoms): 423 to 1,317 s each on 16 vCPUs (AMD EPYC, Intel Xeon)."]}